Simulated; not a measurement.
{"formula": "Rb3KBi2O5", "space_group": "Cm", "property": "Bader charges", "method": {"name": "r²SCAN, with Bader's analysis of the density", "program": "our DFT code", "known_error": "In our tests on over 100 crystals, our DFT code's and VASP's mean charges of an element differed by 0.01 e in the median, and by about 0.3 e at most, in perchlorates, where our DFT code's match a calculation with all the electrons."}, "notes": ["A Bader charge is not an oxidation state: in a salt it's usually smaller, and in an alloy it also counts how the atoms share the space.", "Our own script averages the atoms' charges, and gives any maximum of the density on a bond between two like atoms of a non-metal or metalloid to those atoms.", "The values leave out spin–orbit coupling.", "The remaining notes are on the crystal's structure and ground state.", "With spin–orbit coupling a gap in r²SCAN is usually too narrow, so it needn't be nearer the real one than the gap without."], "structure": {"cell": {"a": 9.91, "b": 6.732, "c": 7.926, "beta": 99.33}, "sites": [["Rb", "2a", 0, 0, 0], ["Rb", "2a", 0.0212, 0, 0.5229], ["Rb", "2a", 0.3348, 0, 0.3652], ["K", "2a", 0.6654, 0, 0.6385], ["Bi", "2a", 0.3627, 0, 0.8491], ["Bi", "2a", 0.6732, 0, 0.1926], ["O", "2a", 0.5772, 0, 0.934], ["O", "4b", 0.0713, 0.272, 0.2808], ["O", "4b", 0.3663, 0.228, 0.6836]], "relaxed_in": "r²SCAN", "starting_structure": "a calculated one from the Open Quantum Materials Database"}, "values": {"mean_charges_e": {"Rb": 0.83, "K": 0.84, "Bi": 1.54, "O": -1.28}, "mean_basin_volumes_Å3": {"Rb": 27.2, "K": 20.7, "Bi": 30.3, "O": 19.6}}, "ground_state": {"method": "r²SCAN", "program": "our DFT code", "energy_above_hull_meV_per_atom": 34, "magnetic_order": "none"}, "notes_on_the_results": {"notes": ["The remaining notes are on the crystal's structure and ground state.", "Without spin–orbit coupling, a wide gap in r²SCAN of an oxide of Bi is typically within about 10% of the measured edge of absorption."]}, "run_times": {"this_property": ["Our DFT code, r²SCAN single point with Bader charges (11 atoms, 192 k-points): 24 s on 4 vCPUs (AMD EPYC)."]}}